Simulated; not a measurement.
{"formula": "C4H8ClLiO2", "space_group": "P2_12_12_1", "property": "relaxed structure and formation energy", "method": {"name": "r²SCAN+rVV10", "program": "dft", "known_error": "On molecular and organic crystals with hydrogen in our tests, none with a Hubbard U, it put 14 formation energies 0.1 eV per atom below their measured enthalpies, and made volumes 5% too small, on average. Its competing phases and elements may have used any of our builds. Put on one zero, their energies agreed within 0.13 meV per atom in nine of ten, but about one magnetic run in fifty ended in another state."}, "notes": ["The hull is built from a list of measured and predicted phases of these elements, in the same method. Most of those were relaxed by a learned potential and then loosely by DFT, which in a few left the potential's cell as it was.", "The formation energy leaves out zero-point energy, which matters with so much hydrogen.", "An organic compound can lie far above the hull and still keep, since its bonds change only over high barriers.", "The groups are judged by their atoms' distances, and leave out bonds to metals.", "A label such as H1 counts that element's sites, in the structure's order.", "The formation energy is relative to bcc Li, H₂ molecules, graphite, O₂ molecules and Cl₂ molecules.", "Our list of phases has no other structure of this formula, so none was compared.", "The gap in r²SCAN+rVV10 is typically 20 to 30% too narrow, by our tests."], "structure": {"cell": {"a": 7.114, "b": 7.437, "c": 11.359}, "sites": [["Li", "4a", 0.1393, 0.1226, 0.0366], ["H", "4a", -0.0037, 0.0333, 0.4706], ["H", "4a", 0.0391, 0.3333, 0.6042], ["H", "4a", 0.033, 0.8536, 0.6781], ["H", "4a", 0.0441, 0.2429, 0.4002], ["H", "4a", 0.0775, 0.5253, 0.2468], ["H", "4a", 0.0791, 0.0583, 0.7555], ["H", "4a", 0.0978, 0.8663, 0.2964], ["H", "4a", 0.1465, 0.6819, 0.8555], ["C", "4a", 0.0647, 0.0097, 0.2878], ["C", "4a", 0.0844, 0.1008, 0.4059], ["C", "4a", 0.1043, 0.8233, 0.8623], ["C", "4a", 0.1209, 0.9172, 0.7451], ["O", "4a", 0.1894, 0.0897, 0.2033], ["O", "4a", 0.2245, 0.9092, 0.9466], ["Cl", "4a", 0.1827, 0.6298, 0.4813]], "relaxed_in": "r²SCAN+rVV10", "before_relaxation": {"source": "a measured one from the Crystallography Open Database", "space_group": "P2_12_12_1", "cell": {"a": 7.123, "b": 7.75, "c": 11.403}, "sites": [["Li", "4a", 0.1368, 0.1278, 0.0364], ["H", "4a", 0.0195, 0.031, 0.4588], ["H", "4a", 0.0261, 0.3467, 0.6099], ["H", "4a", 0.042, 0.8554, 0.6861], ["H", "4a", 0.0563, 0.2073, 0.3996], ["H", "4a", 0.0612, 0.5233, 0.2416], ["H", "4a", 0.0805, 0.0354, 0.7447], ["H", "4a", 0.1065, 0.8899, 0.2899], ["H", "4a", 0.1324, 0.713, 0.8585], ["C", "4a", 0.0697, 0.0095, 0.2849], ["C", "4a", 0.089, 0.0908, 0.4045], ["C", "4a", 0.0999, 0.8332, 0.8632], ["C", "4a", 0.1165, 0.9152, 0.7437], ["O", "4a", 0.1929, 0.0925, 0.2025], ["O", "4a", 0.2199, 0.9209, 0.945], ["Cl", "4a", 0.1868, 0.6346, 0.4777]]}}, "values": {"formation_energy_eV_per_atom": -0.564, "energy_above_hull_meV_per_atom": 194, "cohesive_energy_eV_per_atom": 4.2, "band_gap_eV": 5.93, "gap_is_direct": false, "least_direct_gap_eV": 5.96, "density_g_per_cm3": 1.44, "volume_Å3_per_atom": 9.39, "magnetic_order": "none", "covalent_groups_of_non_metals_per_formula_unit": {"C4H8O2": 1}, "dimensions_of_bonding": 3, "is_polar": false, "nearest_neighbours_Å": {"H–C": 1.09, "C–O": 1.43, "Li–O": 1.94, "Li–Cl": 2.3}, "neighbours": {"Li": "2 O at 1.94 and 1.98 Å (110° apart) and 2 Cl at 2.30 and 2.32 Å [LiO₂Cl₂ tetrahedron, angles 105 to 120°]", "H1, H2, H3, H4, H5, H6, H7 and H8": "1 C at 1.09 to 1.10 Å", "C1, C2, C3 and C4": "2 H at 1.09 to 1.10 Å (109 to 110° apart), 1 O at 1.43 to 1.44 Å and 1 C at 1.51 Å (O–C–C 110 to 111°)", "O1 and O2": "2 C at 1.43 to 1.44 Å (109 to 110° apart) and 1 Li at 1.94 to 1.98 Å", "Cl": "2 Li at 2.30 and 2.32 Å (126° apart)"}, "lowest_mixture_of_other_formulas": [{"formula": "LiCl·2H2O", "space_group": "P2_1/c", "share_of_atoms": 0.5, "formation_energy_eV_per_atom": -1.355, "structure_is_by_analogy": true}, {"formula": "CH4", "space_group": "I-43m", "share_of_atoms": 0.312, "formation_energy_eV_per_atom": -0.258, "structure_is_from": "the Materials Project"}, {"formula": "C", "share_of_atoms": 0.188}], "energy_above_that_mixture_meV_per_atom": 194}, "measured": ["Measured at 120 K: a = 7.123 Å, b = 7.750 Å and c = 11.403 Å (Jin et al., Journal of the American Chemical Society, 2009; COD 4105397). The relaxed volume is 4.5% smaller. In the measured cell, the relaxed fractional coordinates put every atom but H within 0.10 Å of its measured place, and every H within 0.29 Å. A measured place of H is often rough, above all where it was found with X-rays, which hardly see H and put it too near the atom that it is bonded to.", "Measured: volume 9.82 Å³/atom (100 K, diffraction).", "Measured: volume 9.84 Å³/atom (120 K, diffraction)."], "notes_on_the_results": {"notes": ["DFT reaches this structure both by itself and after a learned potential has taken the relaxation's first steps. No distortion of lower symmetry was looked for, except any that an order of spins or orbitals brings, so the crystal may be unstable against one.", "Through its 2 O and 2 Cl, Li shares corners with 2 Li (Li–Cl–Li 126°). That count leaves out C.", "The relaxed crystal is itself among the listed phases, and the Materials Project or the COD lists a sample in its space group.", "No moments survive from a start with parallel spins.", "The band gap is indirect, from a point near k = (0, 0.27, 0) to Γ. At their nearest, the two edges' k-points lie 0.23 Å⁻¹ apart. The least direct gap lies at a point near k = (0, 0.1, 0). Here k is in the reciprocal axes of the conventional cell."]}, "run_times": {"relaxation_and_ground_state": ["The learned potential PET-MAD, first guess at the structure, which DFT may not use (64 atoms): 42 s on 4 vCPUs (AMD EPYC).", "r²SCAN+rVV10 single point, 3 runs (64 atoms): from 19 s (18 k-points, spin-polarised) to 22 s (72 k-points) on 16 vCPUs (AMD EPYC), summing to 62 s.", "r²SCAN+rVV10 relaxation, 2 runs (64 atoms): 26 s (12 k-points, 8 steps) and 31 s (18 k-points, 9 steps) on 16 vCPUs (AMD EPYC).", "r²SCAN+rVV10 single point with band energies, 3 runs (64 atoms, 18 k-points): from 14 s (bands at 6 k-points) to 32 s (bands at 55 k-points) on 16 vCPUs (AMD EPYC), summing to 61 s.", "Together these used 51 vCPU-minutes."]}}